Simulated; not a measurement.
{"material": "A free film of tetragonal (P4₂/nmc) ZrO2 with (001) faces, 6 layers of cations thick, at its crystal's own lattice, with 1 × (HF taken up) on each face of the cell", "series": ["A free film of tetragonal (P4₂/nmc) ZrO2 with (001) faces, 6 layers of cations thick, at its crystal's own lattice, with both faces ended alike. What changes is the ending.", "A free film of a compound in the phase tetragonal (P4₂/nmc) with (001) faces, 6 layers of cations thick, at its crystal's own lattice, with 1 × (HF taken up) on each face of the cell. What changes is the compound.", "A free film of ZrO2 with faces that come from the fluorite cube's {100}, 6 layers of cations thick, at its crystal's own lattice, with 1 × (HF taken up) on each face of the cell. What changes is the phase and its face.", "A free film of tetragonal (P4₂/nmc) ZrO2 with (001) faces, 6 layers of cations thick, at its crystal's own lattice, with n × (HF taken up) on each face of the cell. What changes is the number n."], "method": "Plane-wave PAW DFT in VASP 6.6.1, with static nuclei and a 600 eV cutoff, on a neutral periodic film of Zr12O24F2H2 with 14 Å of vacuum and a dipole correction. It was cut from the crystal's r²SCAN+rVV10 structure (indexed on a cell of 3.595, 3.595 and 5.204 Å at 90.0°, 90.0° and 90.0°), with a face of 5.084 × 5.084 Å at 90.0°. Energies are on a 2×2 k-mesh that is shifted off Γ. Levels are on a 2×2 one with Γ, which can miss a band's edge, and so are HSE06's energies, as differences from r²SCAN+rVV10's. One-shot HSE06 is HSE06's energy and levels on r²SCAN+rVV10's orbitals, without self-consistency. There is no vibrational energy, substrate or electrode. The learned potential PET-MAD, with an electrostatic term of ours, relaxed 423 arrangements of a face on 1 cut of the crystal, with the inside held, and then 72 whole films. It also relaxed 3 starts made from the forms that like films take at another thickness or strain, in a smaller cell or in a like compound. This film comes from such a start. With steps from PET-MAD, r²SCAN+rVV10 relaxed 10 structures, and this is the lowest. The others ended +0.03, +0.05, +0.10, +0.12, +0.20, +0.29, +0.30, +0.30 and +0.33 eV from it. One that only DFT keeps may have little or no barrier against leaving its phase. No larger cell was searched, and no other phase unless this film or a like one fell into it. Every atom was free, with no symmetry. The other functionals' values are single points on that structure and on its crystal's. By our own marks, a film keeps its phase if at most a twentieth of its middle layers' bonds break, as few are new, and as vectors they lie within 0.3 Å of the crystal's on average, and keep 40% of the differences between their lengths. A bond that moves by over 1.2 Å counts as broken.", "known_errors": ["We have no measured energy for this sort of ending.", "The crystals' ionisation energies in HSE06, one-shot or self-consistent, against 9 from photoemission on oxides and GaN: 7% off on average (our mark is 10%), and 3 are too large in size; the changes between them are 71% off (mark 50%), and 24 of 27 go the right way. This missed our marks.", "A search with twice the effort, from another seed, found a lower form, by over 0.02 J/m², in 3 of 34 films with an ending or moved ions that keep their phase. The largest gain was 0.09 J/m², or 8% of their mean surface energy.", "The records give the forms so found, but a film with no such start may have missed as much.", "With hydrogen on the faces, the levels depend on which of several nearly tied arrangements is lowest. In 33 of our first 94 watered films with several forms, those within 0.1 eV of each other differed by over 0.5 eV in the vacuum's step, and by up to 1.9 eV, or 30% of an ionisation energy.", "In PBEsol, Quantum ESPRESSO's energies for each area differ from VASP's by 1.1% on average, in 82 of our bare films.", "On average over the 319 of our bare ZrO2 films that had both, one-shot HSE06 differs from self-consistent HSE06 by 0.2% in the energy for each area, +0.05 eV (+0.6%) in the ionisation energy and +0.12 eV (+2.4%) in the gap."], "doubts": ["Some of these results are doubtful; see the notes after them."], "thickness_at_the_crystal's_density_nm": 1.56, "r²SCAN+rVV10_phase": "Of the 48 bonds that its middle has as cut, it has broken 6, and it has made 0 new. As vectors they lie 0.57 Å from the crystal's, and have 155% of the differences between their lengths. The coordination there is 6.6. So it has left its phase, as it was cut. Of the compound's crystals that we calculated, each turned and strained to fit, the nearest to its middle is monoclinic (P2₁/c), with the atoms a root-mean-square 0.16 Å off, and the next is non-polar orthorhombic (Pbcn), at 0.30 Å. That is no close fit.", "energies": {"about": "The film's energy over that of its crystal and the gases, for the area of its two faces, so it's their mean. The cell takes up 2 HF, as free molecules at 0 K.", "excess_energy_J_per_m2": {"r²SCAN+rVV10": 0.115, "r²SCAN": -0.099, "PBEsol": -0.121, "LDA": -0.107, "one-shot HSE06": -0.184, "HSE06": -0.181}, "the_compound's_usual_phase": "monoclinic (P2₁/c)", "the_film's_energy_over_that_phase's_crystal_and_the_gases_meV_per_cation": {"r²SCAN+rVV10": 91.7, "r²SCAN": 53.2, "PBEsol": 46.2, "LDA": 26.0, "one-shot HSE06": 47.2, "HSE06": 46.7}, "its_own_crystal's_part_of_that_meV_per_cation": {"r²SCAN+rVV10": 60.9, "r²SCAN": 79.8, "PBEsol": 78.7, "LDA": 54.7, "one-shot HSE06": 96.6, "HSE06": 95.3}, "coverage": "3.87 × (HF taken up) per nm²", "energy_of_the_change_from_the_bare_film_eV": {"for": "each (HF taken up)", "r²SCAN+rVV10": -2.475, "r²SCAN": -2.393, "PBEsol": -2.379, "LDA": -2.856, "one-shot HSE06": -2.344, "HSE06": -2.346, "methods_agree_on_the_sign": "yes"}}, "r²SCAN+rVV10_stress": {"about": "The film's stress beyond its crystal's, as the mean of its two faces. It's positive where a face would shrink, and x is along the cell's first axis.", "excess_stress_N_per_m": {"xx": -4.52, "yy": -5.2, "xy": -1.41}}, "levels_eV": {"the_top's_vacuum_over_the_bottom's": {"r²SCAN+rVV10": 0.0, "r²SCAN": 0.0, "PBEsol": 0.0, "LDA": 0.0, "HSE06": 0.0}, "about_the_edges": "Against the vacuum beside each face. The film's own edges are its last filled and first empty levels, wherever in the film they lie.", "the_film's_own_edges": {"r²SCAN+rVV10": {"top": {"ionisation_energy": 8.04, "electron_affinity": 3.49}, "bottom": {"ionisation_energy": 8.04, "electron_affinity": 3.49}, "gap": 4.55}, "one-shot HSE06": {"top": {"ionisation_energy": 8.8, "electron_affinity": 3.04}, "bottom": {"ionisation_energy": 8.8, "electron_affinity": 3.04}, "gap": 5.76}, "HSE06": {"top": {"ionisation_energy": 8.81, "electron_affinity": 3.14}, "bottom": {"ionisation_energy": 8.81, "electron_affinity": 3.14}, "gap": 5.67}}}, "r²SCAN+rVV10_structure": {"about": "Coordinations are Hoppe's effective ones, with their weighted bond lengths. An anion's charge is Bader's, with its hydrogens'. A face's anions are those down to 1.2 Å under its outer layer of cations.", "space_group_within_0.05_A": "P-1", "its_cut_leaves_two_like_faces": true, "the_crystal": {"coordination": 6.7, "bond_A": 2.156, "bader_charge_e": 2.69, "anions": ["8 O on 4 cations at 2.23 Å, -1.34 e"]}, "layers_of_cations_from_the_top": {"coordination": [6.1, 6.5, 6.6, 6.6, 6.5, 6.1], "bond_A": [2.101, 2.122, 2.125, 2.125, 2.122, 2.101], "bader_charge_e": [2.67, 2.67, 2.67, 2.67, 2.67, 2.67]}, "spacings_between_them_A": [2.684, 2.681, 2.682, 2.681, 2.684], "their_changes_from_the_crystal's_percent": [3.1, 3.1, 3.1, 3.0, 3.1], "each_face's_anions_and_any_foreign_ones_inside": {"top": ["1 F on 2 cations at 2.13 Å, -0.76 e", "1 O on 2 cations at 1.98 Å, -1.22 e", "1 O on 3 cations at 2.10 Å, -1.32 e", "1 OH on 2 cations at 2.16 Å, -0.69 e"], "bottom": ["1 F on 2 cations at 2.13 Å, -0.76 e", "1 O on 2 cations at 1.98 Å, -1.22 e", "1 O on 3 cations at 2.10 Å, -1.32 e", "1 OH on 2 cations at 2.16 Å, -0.69 e"]}, "cell_A": [[5.084, 0.0, 0.0], [0.0, 5.084, 0.0], [0.0, 0.0, 30.0]], "fractional_positions": {"F": "0.9092 0.7728 0.7659; 0.5917 0.2277 0.2341", "H": "0.2702 0.5310 0.7623; 0.2307 0.4694 0.2377", "O": "0.0263 0.2657 0.7575; 0.3957 0.6576 0.7496; 0.5043 0.1702 0.7077; 0.8721 0.7398 0.6819; 0.9585 0.2469 0.6717; 0.3384 0.8009 0.6573; 0.4139 0.3075 0.6141; 0.7865 0.7565 0.5940; 0.8790 0.2480 0.5836; 0.2572 0.6978 0.5664; 0.3283 0.1958 0.5235; 0.7049 0.7459 0.5051; 0.7960 0.2546 0.4949; 0.1727 0.8047 0.4765; 0.2437 0.3027 0.4336; 0.6219 0.7525 0.4164; 0.7144 0.2440 0.4060; 0.0870 0.6930 0.3859; 0.1625 0.1996 0.3427; 0.5424 0.7536 0.3283; 0.6288 0.2607 0.3181; 0.9966 0.8303 0.2923; 0.1051 0.3429 0.2504; 0.4746 0.7349 0.2425", "Zr": "0.7488 0.4638 0.7275; 0.1644 0.9698 0.7196; 0.6498 0.0335 0.6412; 0.0932 0.5421 0.6269; 0.5740 0.4597 0.5516; 0.0101 0.9605 0.5378; 0.4908 0.0400 0.4622; 0.9269 0.5409 0.4484; 0.4077 0.4585 0.3731; 0.8511 0.9671 0.3588; 0.3364 0.0307 0.2804; 0.7521 0.5367 0.2725"}}, "notes_on_the_results": {"doubts": ["This film has left the phase that it was cut from, so its values are those of the lowest form that was found, and its energy for each area isn't that phase's surface energy. ", "The bare film that its change counts from is only metastable, 0.03 J/m² over one that has left the phase, in r²SCAN+rVV10."]}, "run_times": ["a crystal's r²SCAN+rVV10 relaxation in VASP, with steps from PET-MAD, 10 runs (12 to 24 atoms): 274 to 1,537 s each on 16 vCPUs (AMD EPYC, Intel Xeon).", "a search of the faces with the learned potential PET-MAD, 5 runs (36 to 40 atoms): 118 to 326 s each on 16 vCPUs (AMD EPYC, Intel Xeon).", "a film's r²SCAN+rVV10 relaxation in VASP, with steps from PET-MAD, 13 runs (36 to 40 atoms): 563 to 2,251 s each on 16 vCPUs (AMD EPYC, Intel Xeon).", "relaxations with the learned potential PET-MAD, 5 runs (36 to 40 atoms): 34 to 57 s each on 8 vCPUs (AMD EPYC, Intel Xeon).", "a film's single points in VASP, in r²SCAN+rVV10, r²SCAN, PBEsol and the LDA, with Bader's charges by critic2, 2 runs (36 to 40 atoms): 641 to 1,025 s each on 16 vCPUs (AMD EPYC).", "a film's one-shot HSE06 single point in VASP, after one in r²SCAN+rVV10, 2 runs (36 to 40 atoms): 354 to 607 s each on 16 vCPUs (Intel Xeon).", "a film's HSE06 single point in VASP, after one in r²SCAN+rVV10, 2 runs (36 to 40 atoms): 2,101 to 2,425 s each on 32 vCPUs (AMD EPYC, Intel Xeon).", "a crystal's single points in VASP, in r²SCAN+rVV10, r²SCAN, PBEsol and the LDA, with Bader's charges by critic2 (12 atoms): 151 s on 8 vCPUs (AMD EPYC).", "a crystal's one-shot HSE06 single point in VASP, after one in r²SCAN+rVV10, 3 runs (12 atoms): 97 to 197 s each on 8 vCPUs (AMD EPYC).", "a crystal's HSE06 single point in VASP, after one in r²SCAN+rVV10 (12 atoms): 714 s on 16 vCPUs (AMD EPYC).", "a crystal's single points in VASP, in r²SCAN+rVV10, r²SCAN, PBEsol and the LDA, with Bader's charges by critic2, 2 runs (12 atoms): 155 to 179 s each on 16 vCPUs (AMD EPYC).", "a crystal's HSE06 single point in VASP, after one in r²SCAN+rVV10, 2 runs (12 atoms): 952 to 1,148 s each on 32 vCPUs (AMD EPYC).", "a crystal's r²SCAN+rVV10 relaxation in VASP, with steps from PET-MAD, 2 runs (12 atoms): 330 to 446 s each on 8 vCPUs (Intel Xeon).", "a molecule's r²SCAN+rVV10 relaxation in VASP, and its single points in the other functionals (2 atoms): 496 s on 16 vCPUs (AMD EPYC)."]}